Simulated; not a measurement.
{"formula": "TlGaBr4", "space_group": "P2_1/c", "property": "band gap", "method": {"name": "HSE06, without phonons or spin–orbit coupling, but for the values that name the coupling", "program": "dft", "known_error": "In our tests on ten halides of Tl or Pb, HSE06 without spin–orbit coupling missed the measured gap by 0.3 eV on average, either way."}, "notes": ["HSE06's band edges were sought on its k-mesh, at points where the ground state's bands lie at or near their edges, and where its own levels pointed to a narrower gap. So a place that symmetry doesn't fix is usually taken from those bands, and is only rough.", "The change that spin–orbit coupling makes to the gap is from HSE06 made self-consistent with it.", "HSE06's band edges weren't searched for again with the coupling, so its gap with that may really be narrower.", "In our tests on five halides of Tl or Pb, HSE06's gap with the coupling was 0.4 to 1.0 eV narrower than the measured one.", "Coordinates of k are in the reciprocal axes of the conventional cell."], "caution": "The crystal's structure or ground state is in some doubt; see the notes after the results.", "structure": {"cell": {"a": 12.265, "b": 10.747, "c": 12.535, "beta": 108.68}, "sites": [["Tl", "4e", 0.2012, 0.1386, 0.1239], ["Tl", "4e", 0.2924, 0.6492, 0.9808], ["Ga", "4e", 0.0179, 0.1423, 0.79], ["Ga", "4e", 0.4998, 0.578, 0.773], ["Br", "4e", -0.0003, 0.6232, 0.9003], ["Br", "4e", 0.0827, 0.5431, 0.3877], ["Br", "4e", 0.1516, 0.2023, 0.3758], ["Br", "4e", 0.1644, 0.685, 0.6957], ["Br", "4e", 0.3043, 0.0483, 0.6976], ["Br", "4e", 0.3964, 0.5747, 0.5806], ["Br", "4e", 0.4251, 0.0803, 0.3613], ["Br", "4e", 0.4792, 0.737, 0.3609]], "relaxed_in": "r²SCAN+rVV10", "starting_structure": "a calculated one from the Materials Project"}, "values": {"band_gap_eV": 4.61, "gap_type": "indirect", "valence_top_at": "zone-boundary point k = (0.5, 0, 0)", "conduction_bottom_at": "near k = (0, 0.17, 0)", "least_direct_gap_eV": 4.69, "least_direct_gap_at": "Γ", "band_gap_with_spin_orbit_eV": 4.45, "least_direct_gap_with_spin_orbit_eV": 4.55}, "ground_state": {"method": "r²SCAN+rVV10", "program": "dft", "energy_above_hull_meV_per_atom": 0, "band_gap_eV": 3.93, "band_gap_with_spin_orbit_eV": 3.8, "magnetic_order": "none"}, "notes_on_the_results": {"notes": ["At their nearest, the two edges' k-points lie 0.29 Å⁻¹ apart.", "The remaining notes are on the crystal's structure and ground state.", "The ground state's band edges weren't searched for again with spin–orbit coupling, so its gap with that may be too wide."]}, "run_times": {"this_property": ["HSE06 single point with band energies, 2 runs (48 atoms, 4 k-points): 31 s (bands at 1 k-point) and 65 s (bands at 5 k-points) on 32 vCPUs (AMD EPYC).", "HSE06+SOC single point with band energies (48 atoms, 4 k-points, bands at 1 k-point): 3.1 min on 32 vCPUs (AMD EPYC).", "Together these used 2.5 vCPU-hours."]}}